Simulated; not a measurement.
{"formula": "BaSc(PO4)2", "space_group": "P-3m1", "property": "magnetic ground state among collinear orders", "method": {"name": "r²SCAN", "program": "dft", "known_error": "On oxides and halides that come out as metals without a U in our tests, it told rightly whether a magnet has a net moment or is an antiferromagnet in 25 of 44, and gave moments to 32 of 38 that have no magnetic order. Its competing phases and elements may have used one too. Put on one zero, their energies agreed within 0.13 meV per atom in nine of ten, but about one magnetic run in fifty ended in another state."}, "notes": ["The moments are spins alone, and a site's is that within a sphere whose radius is about 0.4 of its atom's shortest bond.", "A label such as O1 counts that element's sites, in the structure's order.", "r²SCAN can give a metal moments that are too large, or that the real one lacks, and can choose the wrong order."], "caution": "Some of these results are doubtful; see the notes after them.", "structure": {"cell": {"a": 5.283, "c": 7.412}, "sites": [["Ba", "1a", 0, 0, 0], ["Sc", "1b", 0, 0, 0.5], ["P", "2d", "1/3", "2/3", 0.2559], ["O", "2d", "1/3", "2/3", 0.049], ["O", "6i", 0.1752, 0.8248, 0.3234]], "relaxed_in": "r²SCAN", "starting_structure": "a calculated one from the Alexandria database"}, "values": {"magnetic_order": "ferromagnetic", "kind_of_order_is_decided_in_this_method": false, "net_moment_μB_per_formula_unit": 1.0, "magnetisation_T": 0.065, "site_moments_μB": {"O1": 0.15, "O2": 0.08}, "spin_polarisation_at_fermi_level_percent": -98, "whole_band_gap_of_the_insulating_spin_eV": 5.23, "list_of_orders": [{"order": "parallel spins", "energy_meV_per_magnetic_atom": 0}, {"order": "no moments", "energy_meV_per_magnetic_atom": 7.3}]}, "ground_state": {"method": "r²SCAN", "program": "dft", "energy_above_hull_meV_per_atom": 97}, "notes_on_the_results": {"notes": ["By their coarse meshes of k-points, the list's energies can be several meV off.", "The polarisation is averaged over about 0.1 eV, and is negative since it favours the minority spin.", "The magnetic order is undecided, since a rougher run with opposed spins, which are slight within the atomic spheres, ended near or below parallel spins and wasn't followed up. The values are for the lowest of the other states.", "No state is clearly lower than this one, of those found from nine collinear starts. The list's distances and energies, per O, are from rougher runs with fewer k-points, on the structure relaxed from parallel spins. With the two compared states relaxed and with the full k-points, the best other state lies 6.9 meV per O higher. One rougher run, whose opposed spins are slight within the atomic spheres, ended 2.8 meV per O above parallel spins, and isn't counted among the other states. So parallel spins may lead by less or not at all.", "The ground state's Fermi level lies about 0.2 eV below a gap of about 4.9 eV, with 1 hole between them for every 12 atoms. It is a half-metal, with its gap in the majority spin. The crystal's carriers and moments are those of holes in its anions' p bands. A functional without exact exchange spreads such holes too far, and so can a hybrid on the same symmetric structure. A real crystal would probably trap them, on single anions or in bonds between two, and not be a magnetic metal."]}}